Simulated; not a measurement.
{"material": "amorphous SiO₂/largely crystalline HfO₂ with an oxide layer of 75% Al and 25% W", "family": "dipole layers between amorphous silica and largely crystalline hafnia", "design": {"dopant": "W", "codopant": "Al", "share": 75}, "added_cations_1e14_per_cm2": {"Al": 5.44, "W": 1.81}, "method": "Learned potentials made this structure. NEP89 quenched the two films, and PET-MAD relaxed them, and then, with every mass set to 25 u, melted the middle of the stack at 5000 K, held it at 3200 K for 4.5 ps, cooled it to 1400 K in 9 ps and then to 100 K, and relaxed it. r²SCAN at 500 eV (PAW, Γ point, dipole correction) then relaxed it for up to 12 steps, towards 0.12 eV/Å. Atoms tagged 0 stayed where the potentials put them, and those tagged 2 moved as one body. The undoped stacks' and crystalline oxides' values were calculated beforehand in the DFT code, with the same PAW files. A threshold shift is the vacuum step of a blank, which is the same stack with a layer of HfO₂, less this stack's.", "check_against_measurements": "This method missed its check: for six elements, differences between mean shifts were 0.32 V off, where 0.25 was allowed and predicting no change gives 0.44. That supports a large change's direction, and not its size. The other quantities are unchecked. Measured with Al alone, in other stacks: +40 mV for each 10¹⁴/cm² (Suarez-Segovia et al., IEEE Electron Device Letters), and +0.12 V for 0.56 nm of its oxide (Zheng et al., IEEE Transactions on Electron Devices, 2022). No measured shift was compared for W.", "limits": "There is no silicon channel, gate metal or fixed charge, and the layer was put at the interface by hand. The potentials have no explicit long-range electrostatics. PET-MAD's energies favour large dipoles more than r²SCAN's do, so it probably exaggerates differences between layers. The slab's free faces can set its gap. The melt's height is fixed by an assumed volume for each oxide, which the added thickness mostly repeats.", "note": "This is one small glass. Its step scatters from glass to glass by 0.6 to 1.2 V, depending on the layer, so only the mean of many is a prediction. A state's shares are as the DFT code divides it among the atoms, and another division would give other shares.", "zero_of_the_shifts": "The blank only adds HfO₂ to HfO₂, which should shift nothing, yet its vacuum step lies 0.26 ± 0.05 V from that of the stack with no layer, for an unknown cause. So the zero of these shifts is unsure by about that much, and those from the blank were mostly more negative than the measured ones.", "threshold_shift_of_all_cells_V": {"mean": 0.065, "standard_error": 0.077, "cells": 125, "mean_from_the_stack_with_no_layer": 0.329}, "left_out_of_the_mean_because": "the gap was under 0.2 eV", "r2SCAN": {"vacuum_step_hafnia_less_silica_eV": -3.714, "slab_gap_eV": 0.036, "highest_filled_state_shares": {"O": 0.93, "Si": 0.05, "Hf": 0.0, "Al": 0.0, "W": 0.02}, "lowest_empty_state_shares": {"O": 0.4, "Si": 0.0, "Hf": 0.08, "Al": 0.0, "W": 0.52}, "threshold_shift_V": 2.092, "largest_force_left_eV_per_angstrom": 0.359, "dopants": {"Al": {"effective_coordination_number": 4.12, "oxygen_bond_angstrom": 1.782, "share_of_its_oxygens_on_Si": 0.43, "share_of_its_oxygens_on_Hf": 0.52}, "W": {"effective_coordination_number": 5.52, "oxygen_bond_angstrom": 1.905, "share_of_its_oxygens_on_Si": 0.08, "share_of_its_oxygens_on_Hf": 0.83}}, "Si_O_Si_bridges": 41, "oxygens_on_one_Si": 14, "O_O_bonds": 0}, "structure_from_the_learned_potentials": {"cell_angstrom": [10.5, 10.5, 29.0], "elements": "O Si O Si O O O Si Si Si Si O O O O O O O Si O O O O O O O O Si Si O O O Si Si Si Si O O O O O Si O Si Si O O Si O O O Si Si Si O O Si O O O O O O O O O O Si Si O O Si O O O O Hf O Hf O Hf O O O O O O O Hf O O O O Hf O Hf Hf Hf Hf Hf O O O O O O O O Hf Hf O O O O O O O O Hf Hf O O Hf O Hf O O Hf O Hf O Hf O O Hf O Hf O Hf Hf O Hf O O O Al O O O O W O Al O Al O O Al W O Al Al O O O O O", "tags": "11100011011101111000110011011101001011001111000111100000000100000100000112211211111112122112122122112222121111211122211212222222211211212212112211111111111111111111111", "positions_angstrom": [[9.404, 3.81, 14.094], [1.874, 10.225, 12.144], [6.144, 2.867, 9.458], [8.991, 2.382, 6.389], [5.299, 9.043, 7.288], [9.316, 6.219, 5.303], [2.146, 10.13, 16.08], [7.396, 9.006, 13.755], [4.609, 7.704, 7.871], [10.066, 2.313, 13.626], [7.662, 1.285, 12.036], [1.79, 9.38, 9.023], [9.418, 9.768, 7.65], [7.4, 10.345, 12.868], [6.946, 5.61, 9.67], [1.11, 2.605, 13.351], [4.234, 5.149, 9.659], [3.86, 3.095, 8.176], [1.38, 1.75, 6.748], [6.755, 5.609, 5.296], [0.414, 10.324, 12.808], [4.927, 7.567, 9.464], [10.026, 8.776, 5.302], [5.055, 3.831, 6.037], [6.501, 2.237, 12.662], [7.829, 1.191, 10.451], [8.08, 2.36, 7.743], [5.453, 6.108, 10.041], [0.732, 5.329, 10.247], [1.545, 6.728, 9.964], [10.437, 7.407, 7.501], [6.544, 7.792, 13.182], [5.292, 5.45, 5.969], [2.692, 6.386, 6.32], [2.393, 0.387, 9.241], [8.342, 5.941, 8.929], [5.471, 6.116, 11.651], [9.724, 5.431, 9.618], [0.071, 2.704, 6.661], [8.96, 0.892, 5.684], [1.785, 4.232, 9.656], [2.752, 9.407, 14.774], [0.426, 5.076, 11.825], [1.299, 8.306, 10.142], [9.948, 10.167, 6.152], [8.339, 5.241, 7.488], [8.464, 3.611, 5.47], [7.176, 1.761, 9.016], [1.97, 8.703, 11.554], [2.101, 6.618, 16.413], [4.035, 8.511, 15.037], [4.161, 2.634, 6.654], [5.199, 0.071, 7.803], [8.218, 5.172, 5.869], [0.951, 0.298, 6.15], [2.693, 2.35, 5.982], [10.4, 7.28, 5.87], [2.547, 5.174, 7.413], [3.906, 0.121, 8.781], [10.192, 8.534, 10.003], [8.208, 7.57, 8.77], [5.4, 6.366, 7.336], [3.919, 6.022, 5.286], [6.625, 0.3, 8.511], [1.715, 1.569, 8.311], [2.212, 0.699, 10.865], [4.995, 1.237, 6.677], [9.597, 8.398, 8.5], [3.162, 4.442, 8.741], [3.12, 7.67, 7.214], [1.366, 6.71, 5.468], [6.61, 6.208, 12.771], [6.509, 2.776, 15.843], [1.948, 9.832, 23.71], [1.949, 6.334, 23.714], [10.292, 6.219, 14.299], [4.521, 4.474, 19.552], [1.946, 2.831, 23.71], [7.044, 6.164, 17.9], [0.344, 6.237, 20.081], [6.701, 10.027, 18.385], [8.628, 6.458, 16.271], [5.564, 2.873, 20.226], [5.686, 6.478, 19.652], [5.745, 6.555, 16.526], [4.353, 4.584, 21.701], [8.387, 6.323, 19.557], [9.603, 4.589, 21.699], [3.099, 8.082, 23.286], [0.258, 9.829, 19.999], [2.6, 8.26, 18.54], [9.606, 8.081, 21.701], [1.189, 4.486, 15.371], [3.096, 1.082, 23.283], [6.874, 1.084, 21.897], [9.671, 4.661, 16.1], [0.513, 9.832, 22.181], [5.764, 6.333, 22.185], [4.315, 8.012, 19.482], [9.299, 8.175, 19.576], [9.6, 1.088, 21.698], [1.628, 4.584, 21.896], [9.639, 9.836, 23.649], [9.637, 2.836, 23.65], [8.189, 2.557, 19.2], [9.641, 6.333, 23.656], [7.854, 0.784, 17.228], [0.143, 8.026, 18.104], [4.214, 1.397, 19.578], [1.519, 6.494, 18.441], [6.878, 4.585, 21.895], [0.242, 4.932, 17.856], [3.2, 6.06, 19.438], [5.187, 8.814, 17.724], [4.349, 1.083, 21.7], [7.2, 6.333, 23.713], [4.39, 9.834, 23.658], [5.388, 9.83, 20.012], [5.69, 3.3, 14.077], [8.345, 1.084, 23.282], [8.218, 9.984, 19.716], [4.39, 6.331, 23.654], [8.349, 8.083, 23.285], [1.633, 8.083, 21.894], [3.096, 4.581, 23.284], [7.197, 2.835, 23.712], [6.88, 8.082, 21.896], [5.76, 2.835, 22.184], [7.199, 9.832, 23.711], [9.625, 1.123, 19.646], [2.761, 0.284, 18.949], [5.761, 9.832, 22.185], [3.277, 3.074, 19.071], [0.129, 2.87, 20.076], [0.51, 2.834, 22.181], [9.111, 1.905, 12.427], [8.347, 4.584, 23.284], [1.624, 1.083, 21.894], [1.392, 9.839, 17.945], [0.512, 6.334, 22.185], [0.069, 0.945, 17.861], [9.556, 4.567, 19.523], [4.355, 8.089, 21.703], [4.387, 2.833, 23.653], [9.004, 2.743, 16.545], [5.367, 8.157, 16.049], [3.797, 3.109, 14.255], [9.903, 1.102, 14.751], [6.899, 8.99, 15.397], [1.436, 8.335, 14.419], [7.193, 2.742, 17.543], [5.948, 4.164, 18.057], [8.576, 8.263, 16.103], [6.148, 5.174, 13.933], [9.465, 0.943, 16.465], [8.234, 4.505, 17.736], [2.649, 5.558, 13.656], [9.597, 5.207, 12.901], [1.554, 6.416, 14.73], [8.938, 8.595, 14.109], [10.29, 9.767, 14.33], [2.211, 3.704, 14.087], [8.12, 5.842, 12.376], [9.809, 9.602, 16.135], [5.768, 1.423, 18.162], [7.846, 8.29, 17.844], [2.912, 10.307, 13.431]]}, "structure_after_r2SCAN": {"cell_angstrom": [10.5, 10.5, 29.0], "elements": "O Si O Si O O O Si Si Si Si O O O O O O O Si O O O O O O O O Si Si O O O Si Si Si Si O O O O O Si O Si Si O O Si O O O Si Si Si O O Si O O O O O O O O O O Si Si O O Si O O O O Hf O Hf O Hf O O O O O O O Hf O O O O Hf O Hf Hf Hf Hf Hf O O O O O O O O Hf Hf O O O O O O O O Hf Hf O O Hf O Hf O O Hf O Hf O Hf O O Hf O Hf O Hf Hf O Hf O O O Al O O O O W O Al O Al O O Al W O Al Al O O O O O", "tags": "11100011011101111000110011011101001011001111000111100000000100000100000112211211111112122112122122112222121111211122211212222222211211212212112211111111111111111111111", "positions_angstrom": [[9.668, 4.314, 14.032], [2.073, 10.365, 12.048], [6.15, 2.815, 9.544], [8.991, 2.382, 6.389], [5.299, 9.043, 7.288], [9.316, 6.219, 5.303], [2.484, 10.49, 15.861], [7.676, 9.327, 13.658], [4.609, 7.704, 7.871], [10.301, 2.878, 13.445], [7.98, 1.669, 11.943], [1.76, 9.45, 8.978], [9.418, 9.768, 7.65], [7.921, 10.76, 12.93], [6.955, 5.594, 9.679], [1.386, 2.987, 13.289], [4.238, 5.135, 9.718], [3.86, 3.095, 8.176], [1.38, 1.75, 6.748], [6.755, 5.609, 5.296], [0.69, 10.603, 12.798], [4.912, 7.567, 9.46], [10.026, 8.776, 5.302], [5.055, 3.831, 6.037], [6.862, 2.6, 12.673], [8.017, 1.281, 10.404], [8.08, 2.36, 7.743], [5.467, 6.124, 10.036], [0.78, 5.446, 10.194], [1.606, 6.823, 9.85], [10.437, 7.407, 7.501], [6.705, 8.23, 13.04], [5.292, 5.45, 5.969], [2.692, 6.386, 6.32], [2.413, 0.425, 9.198], [8.342, 5.941, 8.929], [5.618, 6.342, 11.646], [9.741, 5.47, 9.631], [0.071, 2.704, 6.661], [8.96, 0.892, 5.684], [1.782, 4.284, 9.658], [3.21, 9.772, 14.601], [0.572, 5.398, 11.806], [1.319, 8.382, 10.099], [9.948, 10.167, 6.152], [8.339, 5.241, 7.488], [8.464, 3.611, 5.47], [7.183, 1.773, 9.011], [2.007, 8.824, 11.5], [2.731, 6.89, 16.31], [4.629, 9.202, 15.01], [4.161, 2.634, 6.654], [5.199, 0.071, 7.803], [8.218, 5.172, 5.869], [0.951, 0.298, 6.15], [2.693, 2.35, 5.982], [10.4, 7.28, 5.87], [2.547, 5.174, 7.413], [3.906, 0.121, 8.781], [10.201, 8.552, 10.006], [8.208, 7.57, 8.77], [5.4, 6.366, 7.336], [3.919, 6.022, 5.286], [6.625, 0.3, 8.511], [1.715, 1.569, 8.311], [2.311, 0.827, 10.779], [4.995, 1.237, 6.677], [9.597, 8.398, 8.5], [3.162, 4.442, 8.741], [3.12, 7.67, 7.214], [1.366, 6.71, 5.468], [6.778, 6.608, 12.713], [6.985, 3.383, 15.775], [2.539, 10.507, 23.622], [2.54, 7.009, 23.627], [10.754, 6.599, 14.329], [5.077, 5.128, 19.465], [2.537, 3.506, 23.623], [7.6, 6.724, 17.881], [0.956, 6.922, 19.974], [7.26, 10.659, 18.331], [9.015, 6.946, 16.24], [6.121, 3.531, 20.148], [6.26, 7.117, 19.697], [6.131, 7.137, 16.695], [4.944, 5.259, 21.613], [8.968, 6.986, 19.502], [10.194, 5.264, 21.612], [3.69, 8.757, 23.198], [0.874, 10.46, 19.916], [3.174, 8.905, 18.434], [10.197, 8.756, 21.614], [1.591, 4.745, 15.369], [3.686, 1.757, 23.196], [7.465, 1.759, 21.81], [10.146, 5.156, 16.054], [1.104, 10.507, 22.093], [6.355, 7.008, 22.098], [4.888, 8.64, 19.41], [9.896, 8.825, 19.453], [10.191, 1.763, 21.61], [2.219, 5.259, 21.808], [10.23, 10.511, 23.561], [10.228, 3.511, 23.563], [8.634, 2.887, 19.106], [10.232, 7.008, 23.569], [8.222, 1.322, 16.998], [0.711, 8.665, 17.942], [4.751, 2.061, 19.489], [2.121, 7.142, 18.263], [7.469, 5.26, 21.807], [0.777, 5.612, 17.756], [3.773, 6.722, 19.322], [5.728, 9.475, 17.706], [4.94, 1.758, 21.613], [7.791, 7.008, 23.626], [4.981, 10.51, 23.571], [5.949, 10.48, 19.969], [6.031, 3.704, 14.049], [8.936, 1.759, 23.195], [8.822, 10.595, 19.624], [4.981, 7.006, 23.566], [8.94, 8.758, 23.197], [2.224, 8.758, 21.807], [3.687, 5.256, 23.197], [7.788, 3.51, 23.624], [7.471, 8.757, 21.809], [6.351, 3.51, 22.097], [7.79, 10.507, 23.624], [10.228, 1.748, 19.544], [3.323, 0.985, 18.727], [6.352, 10.507, 22.098], [3.798, 3.745, 19.058], [0.668, 3.53, 19.966], [1.101, 3.509, 22.094], [9.426, 2.419, 12.19], [8.938, 5.259, 23.196], [2.215, 1.758, 21.806], [1.972, 10.459, 17.795], [1.103, 7.01, 22.097], [0.495, 1.413, 17.685], [10.204, 5.299, 19.451], [4.946, 8.764, 21.616], [4.978, 3.508, 23.565], [9.509, 3.275, 16.522], [5.82, 8.708, 16.094], [4.168, 3.31, 14.351], [9.978, 1.679, 14.549], [7.309, 9.37, 15.317], [2.294, 8.401, 14.214], [7.701, 3.306, 17.477], [6.495, 4.786, 18.0], [8.973, 8.734, 15.981], [6.369, 5.622, 13.944], [9.847, 1.459, 16.315], [8.817, 5.03, 17.826], [3.07, 5.666, 13.544], [9.835, 5.748, 12.911], [2.079, 6.641, 14.637], [9.22, 8.852, 13.971], [10.137, 10.417, 14.086], [2.594, 3.912, 14.083], [8.33, 6.333, 12.393], [10.07, 10.153, 15.873], [6.231, 2.019, 18.084], [8.372, 8.881, 17.776], [3.239, 10.558, 13.193]]}, "run_times": ["melt and quench of 2 cells with the learned potential PET-MAD, 64 runs (167 atoms): 2,477 to 5,431 s each on 4 vCPUs (AMD EPYC, Intel Xeon).", "r²SCAN relaxation, 128 runs (167 atoms): 90 to 1,024 s each on 16 vCPUs (AMD EPYC, Intel Xeon).", "HSE06 single point, 4 runs (167 atoms): 403 to 511 s each on 16 vCPUs (AMD EPYC)."]}